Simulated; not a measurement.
{"formula": "NbCrFe", "space_group": "Amm2", "property": "Bader charges", "method": {"name": "r²SCAN, with Bader's analysis of the density", "program": "our DFT code", "known_error": "In our tests on over 100 crystals, our DFT code's and VASP's mean charges of an element differed by 0.01 e in the median, and by about 0.3 e at most, in perchlorates, where our DFT code's match a calculation with all the electrons."}, "notes": ["Sites are numbered by element in the order of the structure's list, and are given only where an element's atoms differ by 0.05 e or more.", "A Bader charge is not an oxidation state: in a salt it's usually smaller, and in an alloy it also counts how the atoms share the space.", "Our own script averages the atoms' charges, and gives any maximum of the density on a bond between two like atoms of a non-metal or metalloid to those atoms.", "Electrons between the atoms, as in an electride, count as an atom's unless the density has a maximum there.", "The remaining notes are on the crystal's structure and ground state.", "r²SCAN puts the magnetic metals Cr, Fe and Co too low in energy beside many of their compounds, so one that has been made can seem unstable, most of all where that element is among its competing phases.", "r²SCAN can give a metal moments that are too large, or that the real one lacks, and can choose the wrong order."], "structure": {"cell": {"a": 7.969, "b": 4.824, "c": 8.558}, "sites": [["Nb", "4c", 0.1879, 0, 0], ["Nb", "4c", 0.3078, 0, 0.3323], ["Cr", "4c", 0.2517, 0, 0.6664], ["Cr", "4d", 0, 0.2485, 0.2474], ["Fe", "2a", 0, 0, 0.4949], ["Fe", "2b", 0.5, 0, 0.8357], ["Fe", "4e", 0.5, 0.2468, 0.0815]], "relaxed_in": "r²SCAN", "starting_structure": "a calculated one from the Materials Project"}, "values": {"mean_charges_e": {"Nb": 0.77, "Cr": -0.19, "Fe": -0.59}, "charges_of_unlike_sites_e": {"Cr1": -0.15, "Cr2": -0.22, "Fe1": -0.73, "Fe2": -0.53, "Fe3": -0.54}, "mean_basin_volumes_Å3": {"Nb": 15.0, "Cr": 12.7, "Fe": 13.4}}, "ground_state": {"method": "r²SCAN", "program": "our DFT code", "energy_above_hull_meV_per_atom": 101, "magnetic_order": "ferrimagnetic"}, "run_times": {"this_property": ["Our DFT code, r²SCAN single point with Bader charges (12 atoms, 600 k-points, spin-polarised): 2.0 min on 16 vCPUs (AMD EPYC)."]}}